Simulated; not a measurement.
{"formula": "ZnPtTeO6", "space_group": "P-31c", "property": "Seebeck coefficient against doping and temperature", "of": {"carriers": "holes"}, "method": {"name": "Boltzmann equation at a constant relaxation time, on HSE06's bands with spin–orbit coupling, as our own script fitted them to its levels and r²SCAN's", "program": "The DFT code and BoltzTraP2 26.3.1", "known_error": "In our only tests with gaps over 1 eV in r²SCAN, on three oxides and TiCoSb, whose gaps reach 2.2 eV, it fell short of all 14 measured coefficients, typically by a third. Our checks add no k-points between the lines that a note describes, so a value can occasionally be off by several times what they show, above all where many bands cross near an edge, as in a supercell."}, "notes": ["Each mass is that of one parabolic band with as many holes and the same conductivity or Seebeck coefficient.", "The values without an axis are for grains of all orientations side by side.", "While one sign of carrier conducts, the coefficient depends on how the relaxation time changes with energy, and not on its length. The second set of values has scattering in proportion to the density of states, which in doped crystals missed measurements by more, nearly always falling short, and sometimes had the wrong sign.", "Doping only moves the Fermi level in the static crystal's bands, which is crude at 10²¹ per cm³. Phonon drag and polarons are left out, and whether the crystal can be so doped or so heated isn't calculated.", "The remaining notes are on the crystal's structure and ground state.", "The gap of an oxide of Zn, Cd, In or tetravalent Sn in r²SCAN is often half the real one."], "caution": "Some of these results are doubtful; see the notes after them.", "structure": {"cell": {"a": 5.136, "c": 8.893}, "sites": [["Zn", "2b", 0, 0, 0], ["Pt", "2c", "1/3", "2/3", 0.25], ["Te", "2d", "2/3", "1/3", 0.25], ["O", "12i", 0.0091, 0.3541, 0.6317]], "relaxed_in": "r²SCAN", "starting_structure": "a calculated one from the Alexandria database"}, "values": {"net_doping_per_cm3": [1e+18, 1e+19, 1e+20, 1e+21], "seebeck_coefficient_microvolt_per_K": {"300 K": [786, 588, 389, 191], "600 K": [828, 630, 431, 231], "900 K": [846, 648, 449, 248]}, "seebeck_coefficient_with_scattering_by_density_of_states_microvolt_per_K": {"300 K": [776, 577, 379, 182], "600 K": [829, 631, 432, 234], "900 K": [856, 658, 459, 260]}, "seebeck_coefficient_by_axis_microvolt_per_K": {"a": {"300 K": [792, 593, 395, 198], "600 K": [841, 642, 444, 244], "900 K": [857, 659, 460, 260]}, "c": {"300 K": [775, 577, 378, 176], "600 K": [800, 601, 402, 199], "900 K": [815, 617, 418, 215]}}, "conductivity_over_relaxation_time_1e18_per_ohm_m_s": {"300 K": [0.0063, 0.063, 0.63, 6.1], "600 K": [0.0049, 0.049, 0.49, 4.7], "900 K": [0.0039, 0.039, 0.39, 3.8]}, "conductivity_over_relaxation_time_by_axis_1e18_per_ohm_m_s": {"a": {"300 K": [0.0061, 0.061, 0.61, 5.9], "600 K": [0.0052, 0.052, 0.52, 5.0], "900 K": [0.0044, 0.044, 0.44, 4.3]}, "c": {"300 K": [0.0067, 0.067, 0.67, 6.3], "600 K": [0.0044, 0.044, 0.44, 4.1], "900 K": [0.0031, 0.031, 0.31, 2.8]}}, "fermi_level_below_the_valence_band_top_eV": {"300 K": [-0.18, -0.12, -0.06, 0.0], "600 K": [-0.41, -0.29, -0.17, -0.05], "900 K": [-0.65, -0.47, -0.29, -0.11]}, "conductivity_mass_in_electron_masses": {"300 K": [4.4, 4.4, 4.5, 4.7], "600 K": [5.7, 5.7, 5.7, 6.0], "900 K": [7.1, 7.1, 7.2, 7.5]}, "seebeck_mass_in_electron_masses": {"300 K": [9.6, 9.6, 9.6, 8.8], "600 K": [6.7, 6.7, 6.6, 6.3], "900 K": [5.1, 5.1, 5.1, 4.8]}, "highest_power_factor_over_relaxation_time_1e10_W_per_m_K2_s": {"300 K": 22, "600 K": 25, "900 K": 23}, "doping_at_that_power_factor_per_cm3": {"300 K": 1e+21, "600 K": 1e+21, "900 K": 1e+21}, "seebeck_coefficient_at_that_power_factor_microvolt_per_K": {"300 K": 191, "600 K": 231, "900 K": 248}, "gap_of_these_bands_eV": 3.28}, "ground_state": {"method": "r²SCAN", "program": "dft", "energy_above_hull_meV_per_atom": 9, "magnetic_order": "none"}, "notes_on_the_results": {"notes": ["The bands are r²SCAN's, corrected by a fit to HSE06's own levels at 38 k-points. Near the edges the fit misses a point that is left out of it by about 2 meV, on average.", "The bands have a gap of 3.28 eV, against a gap of 2.06 eV in r²SCAN with spin–orbit coupling.", "Within 0.3 eV of their top, the valence bands have maxima at L (one valley) and at L (3 valleys, 0.04 eV lower). Valleys with a barrier of under 15 meV between them count as one. Where two bands cross, the interpolation can make the crossing look like a valley.", "The sums count the calculated bands' states within 1.2 eV of the band edges, with BoltzTraP2's limit on the Fermi function's argument (fd._FD_XMAX) set to 60. For the second set, our script finds the mean squared velocity at each energy in bins of 0.005 meV, on up to eight randomly shifted k-meshes.", "BoltzTraP2 interpolated the bands from 217 k-points that symmetry leaves distinct, and misses further points near the edges by about 2 meV. The crystal's lattice planes lie up to 8.9 Å apart, so each k-point near a band edge was put on a line of 20 across the zone, at right angles to those planes. As a check, the sums were repeated with lines of half as many, and with a Fourier series that is smoother from one line to the next, each time with other random shifts. That changes the given tables of Seebeck coefficients and conductivities by 3% or less, with a coefficient's size taken as at least 86 μV/K and at most 500.", "The highest power factor is sought among the dopings of 10¹⁷ to 10²¹ per cm³ that give the coefficient the carriers' own sign, and leave the Fermi level within 0.5 eV of the gap. At 300, 600 and 900 K it is still rising at one of those limits.", "The remaining notes are on the crystal's structure and ground state.", "The crystal lies 9 meV per atom above another structure of this formula, one built by analogy with a form of NiPtTeO₆, in space group P4_2nm."]}, "run_times": {"this_property": ["r²SCAN+SOC single point with band energies, 4 runs (18 atoms, 48 k-points): from 8 s (bands at 3 k-points) to 22 s (bands at 55 k-points) on 16 vCPUs, summing to 59 s.", "Gaussian-process model of a hybrid's correction to the bands, 3 runs: 1 s each on 4 vCPUs (Intel Xeon), summing to 3 s.", "HSE06+SOC single point with band energies, 4 runs (18 atoms, 32 k-points, light settings): from 86 s (bands at 6 k-points) to 1.7 min (bands at 9 k-points) on 32 vCPUs (AMD EPYC), summing to 6.4 min.", "r²SCAN+SOC single point with band energies, 2 runs (18 atoms, 48 k-points, bands at 84 k-points): 27 s to 1.8 min each on 16 vCPUs (Intel Xeon).", "BoltzTraP2, band interpolation and Boltzmann transport, 3 runs (18 atoms, 9 bands): from 12 s (112 irreducible k-points) to 15 s (217 irreducible k-points) on 4 vCPUs (AMD EPYC), summing to 41 s.", "BoltzTraP2, band interpolation and search for valleys (18 atoms, 9 bands, 55 irreducible k-points): 2 s on 4 vCPUs (AMD EPYC).", "Together these used 4.3 vCPU-hours."]}}